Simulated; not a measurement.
{"formula": "La2YIn", "space_group": "I4/mmm", "property": "electric field gradients and quadrupole couplings", "method": {"name": "r²SCAN", "program": "dft", "known_error": "In our tests on 74 crystals, 83 quadrupole couplings of various elements lay typically 10% from the measured ones, and within 25% four times in five, though small ones can be far off."}, "notes": ["The gradients are for atoms at rest. Vzz is the tensor's principal value of largest size. A coupling is the size of eQVzz/h, for the isotope's tabulated quadrupole moment Q (Stone, IAEA, INDC(NDS)-0833, 2021).", "Spin–orbit coupling is left out, which can move the gradients at and beside In. In our tests it moved some heavy elements' by next to nothing, and Bi's in Bi₂Se₃ by over half."], "caution": "Some of these results are doubtful; see the notes after them.", "structure": {"cell": {"a": 4.856, "c": 10.614}, "sites": [["La", "4d", 0, 0.5, 0.25], ["Y", "2a", 0, 0, 0], ["In", "2b", 0, 0, 0.5]], "relaxed_in": "r²SCAN", "starting_structure": "a calculated one from the Alexandria database"}, "values": {"sites": {"La": {"Vzz_1e21_V_per_m2": -10.9, "asymmetry": 0.0, "isotope": "139La", "quadrupole_coupling_size_MHz": 54.0, "highest_NQR_line_MHz": 11.6}, "Y": {"Vzz_1e21_V_per_m2": 3.74, "asymmetry": 0.0}, "In": {"Vzz_1e21_V_per_m2": 5.39, "asymmetry": 0.0, "Vzz_axis": "along c", "isotope": "115In", "quadrupole_coupling_size_MHz": 101, "highest_NQR_line_MHz": 16.8}}}, "ground_state": {"method": "r²SCAN", "program": "dft", "energy_above_hull_meV_per_atom": 38, "magnetic_order": "none"}, "notes_on_the_results": {"notes": ["By Löwdin's projections, In's p orbital along the axis of Vzz holds 0.71 electrons, and the two across it 0.87 each on average. These counts move charge from anions to cations, so they compare only between sites with like neighbours, and to about 0.03 electron. In our tests an imbalance of under 0.2 electron followed the gradient poorly.", "At La and Y, a coarser mesh of k-points may change the gradient by up to a quarter, or by 0.04 × 10²¹ V/m² where it is small.", "The remaining notes are on the crystal's structure and ground state.", "Another structure of this formula, one from Alexandria in space group P4/mmm, lies 13 meV per atom below the crystal."]}, "run_times": {"this_property": ["r²SCAN single point with electric field gradients (4 atoms, 9,216 k-points): 23 s on 16 vCPUs (Intel Xeon).", "r²SCAN single point with electric field gradients (4 atoms, 3,200 k-points): 36 s on 4 vCPUs (Intel Xeon).", "r²SCAN single point (4 atoms, 2,025 k-points): 28 s on 4 vCPUs (Intel Xeon).", "Together these used 10 vCPU-minutes."]}}